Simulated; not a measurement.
{"formula": "GeIrTe4", "space_group": "C2/m", "property": "Bader charges", "method": {"name": "r²SCAN+rVV10, with Bader's analysis of the density", "program": "our DFT code", "known_error": "In our tests on over 100 crystals, our DFT code's and VASP's mean charges of an element differed by 0.01 e in the median, and by about 0.3 e at most, in perchlorates, where our DFT code's match a calculation with all the electrons."}, "notes": ["Sites are numbered by element in the order of the structure's list, and are given only where an element's atoms differ by 0.05 e or more.", "A Bader charge is not an oxidation state: in a salt it's usually smaller, and in an alloy it also counts how the atoms share the space.", "Our own script averages the atoms' charges, and gives any maximum of the density on a bond between two like atoms of a non-metal or metalloid to those atoms.", "Electrons between the atoms, as in an electride, count as an atom's unless the density has a maximum there.", "The values leave out spin–orbit coupling."], "values": {"mean_charges_e": {"Ge": 0.36, "Ir": -0.36, "Te": 0.0}, "charges_of_unlike_sites_e": {"Te1": 0.05, "Te2": -0.06}, "mean_basin_volumes_Å3": {"Ge": 17.8, "Ir": 20.3, "Te": 29.2}}, "structure": {"cell": {"a": 13.037, "b": 4.036, "c": 6.915, "beta": 121.63}, "sites": [["Ge", "2a", 0, 0, 0], ["Ir", "2d", 0, 0.5, 0.5], ["Te", "4i", 0.1248, 0, 0.7772], ["Te", "4i", 0.3638, 0, 0.6803]], "relaxed_in": "r²SCAN+rVV10", "starting_structure": "a calculated one from the Alexandria database"}, "ground_state": {"method": "r²SCAN+rVV10", "program": "our DFT code", "energy_above_hull_meV_per_atom": 50, "magnetic_order": "none"}, "run_times": {"this_property": ["Our DFT code, r²SCAN+rVV10 single point with Bader charges (6 atoms, 576 k-points): 12 s on 16 vCPUs (AMD EPYC)."]}}